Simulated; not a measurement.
{"material": "amorphous Hf₈₈Y₁₂ oxide", "nominal_atomic_percent": {"Hf": 29.93, "O": 65.99, "Y": 4.08}, "how_its_cells_were_made": "The learned potential PET-MAD-S 1.6 cooled 6 melts of about 100 atoms (starting temperature 4300 to 4500 K) at 95 to 280 K/ps, with its pressure corrected to DFT's, to 45% of their starting temperature, and then to 300 K in a few ps. VASP, in r²SCAN+rVV10 without spin, then relaxed each glass's atoms and volume at 0 K. Springs kept the hot anions from pairing. So fast a quench leaves more disorder than a real glass has, and the composition may really crystallise or unmix.", "cell": "Number 3 of 6. One cell's values scatter about the glass's.", "atoms_in_the_cell": {"Hf": 30, "O": 66, "Y": 4}, "structure": {"method": "A learned potential's quench, last relaxed in r²SCAN+rVV10 by our DFT code.", "cubic_cell_side_angstrom": 10.605, "positions_angstrom": {"Hf": [[2.42, 2.11, 7.3], [8.76, 6.96, 3.15], [10.09, 6.94, 10.05], [3.86, 4.08, 0.12], [9.73, 0.37, 9.64], [0.09, 9.03, 1.6], [0.24, 4.09, 2.08], [5.27, 1.75, 2.69], [6.71, 6.79, 9.16], [3.48, 9.61, 2.5], [2.02, 1.44, 1.09], [5.38, 1.15, 6.23], [7.41, 3.98, 4.43], [3.64, 10.47, 9.19], [5.27, 6.38, 3.04], [8.45, 6.84, 6.57], [3.26, 7.58, 0.03], [9.11, 1.47, 2.65], [7.12, 9.92, 8.11], [8.18, 3.2, 7.69], [5.35, 4.64, 6.96], [0.12, 3.5, 9.39], [10.48, 3.97, 5.38], [3.12, 4.24, 4.52], [7.33, 4.09, 0.95], [4.53, 8.1, 6.48], [5.86, 1.95, 9.54], [1.09, 8.87, 7.76], [9.43, 9.77, 5.62], [6.62, 9.49, 4.04]], "O": [[7.41, 5.3, 2.76], [3.45, 4.03, 6.51], [0.51, 1.96, 2.36], [7.59, 5.79, 0.01], [7.79, 0.52, 9.98], [4.32, 1.61, 8.02], [5.02, 5.16, 1.39], [8.85, 6.78, 8.52], [1.49, 10.28, 2.23], [2.13, 3.58, 1.12], [9.1, 7.75, 1.22], [5.87, 5.44, 4.97], [3.95, 7.71, 1.98], [0.87, 6.97, 8.62], [7.43, 3.28, 9.63], [10.32, 8.46, 3.52], [5.51, 0.61, 4.34], [3.08, 9.92, 0.43], [3.36, 6.08, 3.94], [5.59, 10.47, 9.67], [1.27, 5.43, 5.75], [1.91, 3.63, 8.61], [4.63, 3.43, 3.53], [9.13, 10.09, 7.68], [9.94, 4.35, 7.67], [6.73, 7.9, 7.22], [3.64, 1.84, 10.39], [5.38, 10.23, 2.12], [0.03, 9.13, 9.68], [0.67, 1.67, 10.2], [6.77, 7.81, 2.63], [10.58, 5.07, 0.06], [6.87, 1.44, 7.76], [3.06, 5.73, 9.96], [5.14, 8.16, 4.62], [5.01, 3.94, 8.96], [7.25, 10.3, 5.88], [3.38, 1.49, 5.62], [8.15, 8.16, 4.83], [1.29, 7.63, 0.8], [1.91, 0.31, 8.14], [4.93, 9.89, 7.23], [10.2, 7.86, 6.38], [9.58, 2.05, 8.49], [7.23, 5.17, 7.53], [9.14, 3.19, 1.11], [9.48, 3.48, 3.6], [2.51, 7.78, 6.51], [5.72, 2.7, 0.86], [6.11, 3.04, 5.95], [1.4, 3.72, 3.82], [9.83, 0.65, 4.33], [7.22, 2.52, 2.99], [4.61, 6.4, 7.58], [7.84, 10.41, 2.76], [3.32, 1.2, 2.71], [8.61, 3.01, 5.78], [5.27, 7.66, 10.23], [10.49, 5.88, 2.94], [0.89, 2.38, 6.06], [7.58, 8.57, 9.54], [8.8, 5.56, 5.05], [2.65, 9.27, 4.23], [9.68, 0.1, 1.09], [2.99, 8.58, 8.83], [0.78, 9.98, 6.03]], "Y": [[2.33, 5.72, 7.73], [6.97, 9.37, 0.82], [1.53, 0.74, 4.39], [1.42, 7.38, 4.58]]}}, "density": {"method": "The volume that VASP's r²SCAN+rVV10 gave after the learned potential's quench.", "known_error": "It was 4% from the measured density (root mean square) in 45 oxide glasses and dense films.", "g_per_cm3": 9.42}, "thermal_conductivity": {"method": "Calculated by the harmonic theory of Allen and Feldman, in r²SCAN+rVV10 without spin, by our plane-wave PAW DFT code. That relaxed the cell's atoms again at its volume, to 0.003 eV/Å, and found its force constants by perturbation theory, at 500 eV and Γ. They were interpolated to 4×4×4 wavevectors, with the long-ranged forces of the Born charges. A mode's diffusivity sums its couplings to the others by the heat flux, and we gave that sum's delta function a Gaussian's standard deviation of 1.1 meV, which is four spacings of the lower half of the modes. The modes have Bose–Einstein statistics, and the structure is frozen at every temperature. Anharmonicity, the long free paths of sound waves, any electrons' heat and a film's interfaces are left out.", "known_error": "It usually reads low, and it failed its check on films. For about 55 bulk oxide glasses at room temperature, it gave a median 0.8 of the measured value, and 0.65 to 1.1 for eight in ten. About a quarter of those were measured as diffusivities, which we multiplied by our own heat capacities. For 19 oxide and nitride films the median was 0.8 too, but that range was 0.5 to 1.6, and it predicted the changes between one laboratory's films no better than assuming none. In–Zn and In–Ga–Zn oxides read 0.45 to 0.75, and no oxide of Hf or Zr could be checked. Other temperatures are nearly unchecked, and the cold values can be much lower still, as Si₃N₄'s was at 100 K.", "at_300_k_w_per_m_k": 0.91, "along_x_y_and_z_at_300_k_w_per_m_k": [0.879, 0.894, 0.955], "by_temperature_w_per_m_k": {"100 K": 0.447, "150 K": 0.62, "200 K": 0.749, "250 K": 0.843, "300 K": 0.91, "400 K": 0.992, "500 K": 1.04, "600 K": 1.07}}, "dielectric_response": {"method": "Perturbation theory in r²SCAN+rVV10 by our DFT code, on a shifted 2×2×2 mesh, with the ions' part from the harmonic modes at Γ. One soft mode can dominate that part in a cell.", "known_error": "These weren't themselves checked against measurements. In 356 oxide cells both constants were a median 2% above those of a method in VASP, whose static constant erred by about 25% against measured oxides. That one was 1.6 to 1.8 times too high for five of nine films with much La or Zr, and only 0.4 to 0.6 of the four highest measured constants, those of Nb₂O₅, SrTa₂O₆, LaLuO₃ and a bismuth borate.", "electronic_dielectric_constant": 4.55, "static_dielectric_constant": 24.9, "mean_born_charges_e": {"Hf": 5.05, "O": -2.54, "Y": 4.05}}, "notes_on_the_results": {"remarks": ["1 of the 6 melts showed Bragg peaks at first, and ended amorphous only when cooled again, faster."]}, "run_times": ["r²SCAN+rVV10 relaxation, perturbation theory with a field and Allen–Feldman sums in our DFT code (100 atoms): 1,032 s on 16 vCPUs (AMD EPYC)."]}